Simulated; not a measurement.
{"material": "amorphous Si₇₂P₂₈ oxide", "family": "silicate glasses and oxynitrides", "design": {"base": "Si", "second": "P", "second_percent": 28, "third": null, "third_percent": 0, "fourth": null, "fourth_percent": 0, "nitrogen": 0}, "nominal_atomic_percent": {"O": 68.15, "P": 8.92, "Si": 22.93}, "method": "One cell of this glass, which learned potentials quenched from the melt and DFT then relaxed. One cell's values scatter about the glass's. Springs kept the hot anions from pairing. So fast a quench leaves more disorder than a real glass has, and the composition may really crystallise or unmix. VASP then calculated the cells in r²SCAN+rVV10 at one k-point, without spin. A cell counts as relaxed if no force is over 0.15 eV/Å. A learned potential proposes how the ions follow a strain or a field, and directions in which it slides are pinned. That can leave one cell's modulus a fifth too high. The moduli are Voigt's averages, an upper bound. Neighbours are counted within 1.32 times the cation's usual distance to its three nearest anions, and their means are over the cations. The mean bond length averages each kind of bond's median. The formation energy is from the elements' crystals and molecules, whose runs had their own cutoff and k-meshes, with no correction. The electrons' responses are plain r²SCAN's. The spectrum is of independent electrons on a finer mesh, with the empty bands raised by HSE06's shift. Tauc's line is fitted where α is 30,000 to 200,000 per cm, and no gap is given where it ends well below the cells' lowest transitions. The index is at 633 nm, from ε∞ in a finite field, with that spectrum's dispersion.", "check_against_measurements": {"summary": "Against measurements on dense films and bulk glasses of oxides and oxynitrides, this method's mean error, and its root-mean-square error in a change, were: density 1% low and 5% (45 cases); Young's modulus 18% low and 21% (29 cases); index 1% high and 3% (34 cases); dielectric constant κ 3% low and 37% (76 cases); Tauc gap 13% low and 23% (31 cases, and 1 with no value). Over amorphous materials of all sorts, they were 1% high and 2% for 50 bond lengths, and 1% high and 13% for 53 coordination numbers. No formation energy or thermal conductivity was compared.", "properties": {"density": {"bar": "met", "least_change_taken_as_resolved": "12%"}, "Young's modulus": {"bar": "missed, with an error in a change of 21% (23% among films), against a bar of 11% and 64% for predicting no change", "least_change_taken_as_resolved": "26%"}, "refractive index": {"bar": "missed, with an error in a change of 4.1% among films, against a bar of 3.5% and 19% for predicting no change", "least_change_taken_as_resolved": "7%"}, "dielectric constant κ": {"bar": "missed, with an error in a change of 37% (45% among films), against a bar of 15% and 90% for predicting no change", "least_change_taken_as_resolved": "57%"}, "Tauc gap": {"bar": "missed, with an error in a change of 23%, against a bar of 9% and 39% for predicting no change", "least_change_taken_as_resolved": "26%"}, "mean bond length": {"bar": "missed, with an error in a change of 2.7% among films, against a bar of 2% and 22% for predicting no change", "least_change_taken_as_resolved": "4%"}, "mean coordination number": {"bar": "missed, with an error in a change of 13% (15% among films), against a bar of 10% and 69% for predicting no change", "least_change_taken_as_resolved": "17%"}}}, "atoms_in_the_cell": {"O": 71, "P": 10, "Si": 23}, "density_g_per_cm3": 2.425, "mean_coordination": 4.061, "mean_bond_length_angstrom": 1.602, "formation_energy_ev_per_atom": -2.702, "failures": ["It gave no elastic constants. They came out unstable, which this method's noise can cause."], "structure_from_the_learned_potential": {"cubic_cell_side_angstrom": 11.282, "positions_angstrom": {"O": [[2.655, 0.696, 10.399], [9.967, 1.156, 4.676], [1.53, 9.724, 10.27], [3.284, 7.166, 4.595], [5.16, 0.826, 9.97], [2.183, 7.165, 9.168], [9.014, 7.641, 10.119], [3.691, 2.737, 9.012], [9.287, 7.31, 7.644], [6.271, 11.06, 7.191], [11.131, 8.272, 9.107], [7.482, 1.235, 5.403], [6.99, 1.265, 0.474], [11.032, 10.621, 6.529], [6.682, 9.154, 9.469], [0.862, 5.31, 4.249], [9.597, 4.437, 7.785], [1.662, 9.057, 3.628], [5.375, 6.223, 3.485], [1.612, 10.666, 1.428], [4.737, 9.017, 7.91], [2.765, 5.652, 11.09], [7.522, 5.462, 6.417], [9.866, 5.146, 3.077], [8.844, 0.384, 7.538], [0.415, 5.326, 1.246], [8.394, 2.476, 3.154], [10.656, 1.877, 7.008], [10.602, 5.886, 9.385], [6.236, 7.077, 8.108], [9.243, 0.832, 1.413], [6.746, 7.851, 5.611], [7.287, 8.064, 0.602], [9.939, 5.836, 5.45], [2.597, 7.217, 2.043], [10.814, 7.36, 3.684], [2.819, 2.5, 3.18], [10.895, 3.048, 9.537], [3.607, 4.657, 4.451], [1.013, 7.44, 0.18], [4.905, 3.301, 2.759], [3.779, 0.17, 7.962], [8.981, 5.824, 0.71], [9.723, 3.466, 1.034], [4.951, 6.039, 6.027], [1.155, 0.297, 3.857], [4.433, 1.19, 1.246], [10.884, 0.342, 8.855], [4.289, 10.187, 5.653], [9.039, 1.399, 10.318], [1.375, 4.754, 9.267], [8.248, 9.968, 5.768], [8.205, 10.44, 11.133], [9.765, 8.166, 1.366], [1.839, 1.745, 7.463], [4.635, 0.574, 3.727], [10.675, 9.924, 2.9], [0.604, 3.991, 7.15], [6.389, 9.944, 4.017], [11.108, 2.251, 2.746], [5.314, 3.952, 10.519], [5.697, 3.862, 7.932], [8.485, 8.476, 3.628], [4.77, 7.714, 10.124], [4.105, 9.238, 3.135], [3.788, 5.235, 8.843], [5.718, 10.275, 0.486], [0.233, 0.86, 11.147], [0.921, 2.521, 5.201], [8.873, 3.488, 5.482], [2.79, 4.761, 2.025]], "P": [[5.523, 8.171, 8.961], [10.412, 0.341, 7.371], [2.528, 5.684, 9.573], [4.837, 3.878, 9.126], [9.963, 7.237, 8.933], [8.361, 0.649, 0.174], [4.412, 6.075, 4.573], [3.468, 3.955, 3.046], [10.797, 5.854, 4.16], [0.832, 2.527, 6.761]], "Si": [[6.424, 6.582, 6.557], [8.643, 2.121, 4.725], [10.672, 1.535, 9.948], [2.925, 8.128, 3.301], [1.514, 11.1, 11.131], [4.761, 10.481, 7.169], [7.472, 8.993, 4.755], [3.715, 1.15, 9.248], [9.926, 8.498, 2.933], [1.177, 8.167, 10.059], [5.487, 0.586, 0.211], [4.261, 1.752, 2.735], [7.674, 0.015, 6.457], [9.624, 2.295, 2.125], [4.827, 10.286, 4.128], [0.182, 1.525, 4.154], [1.805, 6.202, 1.04], [8.753, 7.375, 0.409], [0.972, 10.303, 2.896], [6.868, 9.381, 11.074], [10.147, 4.985, 1.46], [11.062, 4.427, 8.607], [8.991, 4.832, 6.368]]}}, "structure_relaxed_by_dft": {"cubic_cell_side_angstrom": 11.272, "positions_angstrom": {"O": [[2.537, 0.829, 10.262], [9.971, 1.117, 4.738], [1.569, 9.756, 10.289], [3.345, 7.161, 4.58], [5.02, 0.821, 9.846], [2.178, 7.179, 9.183], [8.975, 7.609, 10.11], [3.795, 2.759, 8.672], [9.353, 7.31, 7.65], [6.22, 11.075, 7.211], [11.108, 8.301, 9.193], [7.495, 1.257, 5.479], [6.892, 1.277, 0.393], [10.994, 10.568, 6.635], [6.676, 9.148, 9.415], [0.873, 5.249, 4.226], [9.621, 4.485, 7.806], [1.745, 9.063, 3.59], [5.391, 6.174, 3.437], [1.702, 10.735, 1.419], [4.732, 8.992, 7.847], [2.766, 5.653, 11.088], [7.566, 5.472, 6.37], [9.857, 5.155, 3.079], [8.807, 0.356, 7.62], [0.383, 5.334, 1.216], [8.39, 2.471, 3.22], [10.623, 1.834, 7.075], [10.632, 5.905, 9.425], [6.244, 7.085, 8.057], [9.128, 0.845, 1.441], [6.724, 7.832, 5.556], [7.237, 8.074, 0.584], [9.987, 5.851, 5.44], [2.653, 7.167, 2.05], [10.878, 7.336, 3.644], [2.794, 2.479, 3.164], [10.884, 3.068, 9.585], [3.608, 4.641, 4.4], [1.05, 7.465, 0.232], [4.857, 3.298, 2.662], [3.676, 0.122, 7.845], [8.925, 5.8, 0.716], [9.713, 3.441, 1.067], [4.983, 5.971, 5.98], [1.18, 0.272, 3.877], [4.327, 1.178, 1.154], [10.835, 0.336, 8.945], [4.341, 10.168, 5.567], [8.997, 1.442, 10.349], [1.408, 4.761, 9.249], [8.205, 9.954, 5.834], [8.153, 10.456, 11.115], [9.719, 8.135, 1.365], [1.763, 1.697, 7.653], [4.688, 0.572, 3.622], [10.742, 9.897, 2.821], [0.607, 3.936, 7.183], [6.464, 9.955, 3.964], [11.083, 2.212, 2.801], [5.022, 3.76, 10.615], [5.893, 4.083, 8.163], [8.573, 8.486, 3.687], [4.768, 7.716, 10.064], [4.19, 9.205, 3.07], [3.805, 5.262, 8.86], [5.642, 10.287, 0.39], [0.196, 0.88, 11.221], [0.972, 2.4, 5.308], [8.966, 3.484, 5.519], [2.707, 4.727, 2.012]], "P": [[5.524, 8.168, 8.903], [10.37, 0.302, 7.464], [2.542, 5.702, 9.579], [4.837, 3.891, 9.162], [9.976, 7.244, 8.964], [8.281, 0.674, 0.178], [4.437, 6.041, 4.531], [3.432, 3.935, 3.005], [10.82, 5.841, 4.139], [0.81, 2.463, 6.856]], "Si": [[6.437, 6.56, 6.521], [8.667, 2.116, 4.786], [10.635, 1.561, 10.014], [2.996, 8.117, 3.271], [1.523, 11.163, 11.108], [4.728, 10.457, 7.11], [7.501, 8.991, 4.76], [3.591, 1.202, 9.058], [9.972, 8.483, 2.914], [1.197, 8.196, 10.098], [5.382, 0.607, 0.091], [4.226, 1.739, 2.649], [7.646, 0.019, 6.518], [9.597, 2.281, 2.167], [4.894, 10.279, 4.049], [0.195, 1.481, 4.204], [1.812, 6.172, 1.064], [8.694, 7.354, 0.41], [1.041, 10.304, 2.859], [6.821, 9.388, 11.03], [10.11, 4.977, 1.457], [11.074, 4.44, 8.645], [9.041, 4.855, 6.371]]}}, "run_times": ["melt and quench on the learned potential PET-MAD-S 1.6 (with VASP's single points, to correct its pressure), 6 runs (97 to 104 atoms): 3,441 to 8,738 s each on 4 vCPUs (AMD EPYC, Intel Xeon).", "r²SCAN+rVV10 relaxation in VASP, 6 runs (97 to 104 atoms): 290 to 1,671 s each on 16 vCPUs (AMD EPYC).", "r²SCAN response to a field in VASP, 4 runs (97 to 104 atoms): 707 to 1,726 s each on 16 vCPUs (AMD EPYC, Intel Xeon).", "r²SCAN+rVV10 force constants in VASP, 4 runs (97 to 104 atoms): 410 to 688 s each on 16 vCPUs (AMD EPYC, Intel Xeon).", "r²SCAN+rVV10 elastic constants in VASP, 5 runs (97 to 104 atoms): 600 to 1,339 s each on 16 vCPUs (AMD EPYC, Intel Xeon).", "HSE06 levels in VASP, 4 runs (97 to 104 atoms): 112 to 207 s each on 16 vCPUs (AMD EPYC, Intel Xeon).", "r²SCAN optical spectrum in VASP, 4 runs (97 to 104 atoms): 394 to 848 s each on 16 vCPUs (AMD EPYC, Intel Xeon).", "r²SCAN response to a field in VASP (again, by damped steps, as the Born charges had missed their sum rule) (104 atoms): 2,429 s on 16 vCPUs (AMD EPYC).", "r²SCAN+rVV10 elastic constants in VASP, with no result: 1,233 s on 16 vCPUs (AMD EPYC)."]}